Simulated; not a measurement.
{"formula": "Ba3ZrIr2O9", "space_group": "P6_3/mmc", "property": "electric field gradients and quadrupole couplings", "method": {"name": "r²SCAN", "program": "dft", "known_error": "These runs use's own PAW data, which differ from the ground state's."}, "notes": ["The gradients are for atoms at rest. Vzz is the tensor's principal value of largest size. A coupling is the size of eQVzz/h, for the isotope's tabulated quadrupole moment Q (Stone, IAEA, INDC(NDS)-0833, 2021). A site's number counts its element's sites in the structure's order.", "Spin–orbit coupling is left out, which can move the gradients at and beside Ir. In our tests it moved some heavy elements' by next to nothing, and Bi's in Bi₂Se₃ by over half.", "The remaining notes are on the crystal's structure and ground state.", "The ground state's two gaps alone don't show whether spin–orbit coupling has inverted the bands."], "caution": "Some of these results are doubtful; see the notes after them.", "structure": {"cell": {"a": 5.81, "c": 14.306}, "sites": [["Ba", "2b", 0, 0, 0.25], ["Ba", "4f", "1/3", "2/3", 0.0939], ["Zr", "2a", 0, 0, 0], ["Ir", "4f", "1/3", "2/3", 0.664], ["O", "6h", 0.506, 0.012, 0.25], ["O", "12k", 0.1703, 0.3406, 0.583]], "relaxed_in": "r²SCAN", "starting_structure": "a calculated one from the Materials Project"}, "values": {"sites": {"Ba1": {"Vzz_1e21_V_per_m2": 4.98, "asymmetry": 0.0, "isotope": "137Ba", "quadrupole_coupling_size_MHz": 28.4, "highest_NQR_line_MHz": 14.2}, "Ba2": {"Vzz_1e21_V_per_m2": 2.74, "asymmetry": 0.0, "isotope": "137Ba", "quadrupole_coupling_size_MHz": 15.6, "highest_NQR_line_MHz": 7.82}, "Zr": {"Vzz_1e21_V_per_m2": 1.71, "asymmetry": 0.0, "isotope": "91Zr", "quadrupole_coupling_size_MHz": 7.28, "highest_NQR_line_MHz": 2.18}, "Ir": {"Vzz_1e21_V_per_m2": 42.0, "asymmetry": 0.0, "Vzz_axis": "along c", "isotope": "191Ir", "quadrupole_coupling_size_MHz": 828, "highest_NQR_line_MHz": 414}, "O1": {"Vzz_1e21_V_per_m2": -12.8, "asymmetry": 0.07, "isotope": "17O", "quadrupole_coupling_size_MHz": 7.91, "highest_NQR_line_MHz": 2.37}, "O2": {"Vzz_1e21_V_per_m2": 8.03, "asymmetry": 0.36, "isotope": "17O", "quadrupole_coupling_size_MHz": 4.97, "highest_NQR_line_MHz": 1.46}}}, "ground_state": {"method": "r²SCAN", "program": "dft", "energy_above_hull_meV_per_atom": 0, "magnetic_order": "none"}, "notes_on_the_results": {"notes": ["By Löwdin's projections in the DFT code, Ir's d orbitals hold 7.03 electrons, and dxy + dx²−y² − (dxz + dyz)/2 − dz² is +0.53, with z along the axis of Vzz. These counts move charge from anions to cations, so they compare only between sites with like neighbours, and to about 0.03 electron. A positive imbalance makes Vzz more positive, but uneven p orbitals, which aren't counted, often outweigh it.", "The gradient at Ir is less sure than the known error says.", "At Ba1, Ba2, Zr, O1 and O2, a coarser mesh of k-points may change the gradient by up to a quarter, or by 0.04 × 10²¹ V/m² where it is small.", "The remaining notes are on the crystal's structure and ground state.", "The ground state's bands, in r²SCAN, touch or overlap only slightly, and that functional can close a real gap."]}, "run_times": {"this_property": ["r²SCAN single point with electric field gradients (30 atoms, 324 k-points): 56 s on 4 vCPUs (Intel Xeon).", "r²SCAN single point with electric field gradients on a coarser k-mesh as a check (30 atoms, 147 k-points): 34 s on 4 vCPUs (Intel Xeon).", "r²SCAN single point (30 atoms, 324 k-points): 24 s on 16 vCPUs (AMD EPYC).", "Together these used 12 vCPU-minutes."]}}